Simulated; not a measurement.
{"formula": "Ni2Pt9Zn", "space_group": "P4/mmm", "property": "electric field gradients and quadrupole couplings", "method": {"name": "r²SCAN", "program": "dft", "known_error": "These runs use the DFT code's usual PAW data, as the ground state did."}, "notes": ["The gradients are for atoms at rest. Vzz is the tensor's principal value of largest size. A coupling is the size of eQVzz/h, for the isotope's tabulated quadrupole moment Q (Stone, IAEA, INDC(NDS)-0833, 2021). A site's number counts its element's sites in the structure's order.", "Spin–orbit coupling is left out, which can move the gradients at and beside Pt. In our tests it moved some heavy elements' by next to nothing, and Bi's in Bi₂Se₃ by over half.", "The gradients are those of the magnetic state, whose order, uneven filling of the orbitals or slight distortion can give a site a gradient or an asymmetry that the structure's symmetry forbids. Where it makes a site's atoms differ, the largest is given. An NQR line leaves out the hyperfine field of that order, which would split it.", "The remaining notes are on the crystal's structure and ground state.", "r²SCAN can give a metal moments that are too large, or that the real one lacks, and can choose the wrong order."], "caution": "Some of these results are doubtful; see the notes after them.", "structure": {"cell": {"a": 3.862, "c": 11.61}, "sites": [["Ni", "2g", 0, 0, 0.3359], ["Pt", "1c", 0.5, 0.5, 0], ["Pt", "2e", 0, 0.5, 0.5], ["Pt", "2h", 0.5, 0.5, 0.3342], ["Pt", "4i", 0, 0.5, 0.1695], ["Zn", "1a", 0, 0, 0]], "relaxed_in": "r²SCAN", "starting_structure": "a calculated one from the Alexandria database"}, "values": {"sites": {"Ni": {"Vzz_1e21_V_per_m2": null}, "Pt1": {"Vzz_1e21_V_per_m2": -8.41, "asymmetry": 0.0, "Vzz_axis": "along c"}, "Pt2": {"Vzz_1e21_V_per_m2": -2.86, "asymmetry": 0.15, "Vzz_axis": "at right angles to c"}, "Pt3": {"Vzz_1e21_V_per_m2": -3.29, "asymmetry": 0.0, "Vzz_axis": "along c"}, "Pt4": {"Vzz_1e21_V_per_m2": -6.3, "asymmetry": 0.01, "Vzz_axis": "at right angles to c"}, "Zn": {"Vzz_1e21_V_per_m2": 0.05, "asymmetry": 0.0, "isotope": "67Zn", "quadrupole_coupling_size_MHz": 0.146, "highest_NQR_line_MHz": 0.044}}}, "ground_state": {"method": "r²SCAN", "program": "dft", "energy_above_hull_meV_per_atom": 13, "magnetic_order": "antiferromagnetic"}, "notes_on_the_results": {"notes": ["In 10²¹ V/m², Vzz comes out as +2.3 (asymmetry 0.00) at Ni. That isn't given as a value, since it changes much with the k-points.", "At Pt2, a coarser mesh of k-points changes the gradient by 7%.", "At Pt3, a coarser mesh of k-points changes the gradient by 14%.", "By Löwdin's projections in the DFT code, Pt1's d orbitals hold 9.06 electrons, and dxy + dx²−y² − (dxz + dyz)/2 − dz² is +0.12, with z along the axis of Vzz; Pt3's d orbitals hold 8.97 electrons, and dxy + dx²−y² − (dxz + dyz)/2 − dz² is +0.09, with z along the axis of Vzz; Pt4's d orbitals hold 9.01 electrons, and dxy + dx²−y² − (dxz + dyz)/2 − dz² is +0.11, with z along the axis of Vzz. These counts move charge from anions to cations, so they compare only between sites with like neighbours, and to about 0.03 electron. A positive imbalance makes Vzz more positive, but uneven p orbitals, which aren't counted, often outweigh it.", "The gradient at Pt1, Pt2, Pt3 and Pt4 is what is left of large parts that cancel.", "At Zn, a coarser mesh of k-points may change the gradient by up to a quarter, or by 0.04 × 10²¹ V/m² where it is small.", "We haven't compared a gradient at Pt1, Pt2, Pt3 and Pt4 with measurement, so the known error doesn't cover it."]}, "run_times": {"this_property": ["r²SCAN single point with electric field gradients (24 atoms, 576 k-points, spin-polarised): 4.5 min on 16 vCPUs (Intel Xeon).", "r²SCAN single point with electric field gradients on a coarser k-mesh as a check (24 atoms, 243 k-points, spin-polarised): 1.7 min on 16 vCPUs (Intel Xeon).", "r²SCAN single point (24 atoms, 243 k-points, spin-polarised): 54 s on 16 vCPUs (AMD EPYC).", "Together these used 1.9 vCPU-hours."]}}